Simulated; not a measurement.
{"formula": "W2SeS3", "space_group": "Pm", "property": "band gap", "method": {"name": "HSE06, without phonons or spin–orbit coupling, but for the values that name the coupling", "program": "dft", "known_error": "In our tests on 150 semiconductors to which it gave 1 to 4 eV, HSE06 missed the measured gap by 0.3 eV on average, and was up to about 1 eV too narrow in ionic ones."}, "notes": ["HSE06's band edges were sought on its k-mesh, at points where the ground state's bands lie at or near their edges, and where its own levels pointed to a narrower gap. So a place that symmetry doesn't fix is usually taken from those bands, and is only rough.", "The change that spin–orbit coupling makes to the gap is from HSE06 made self-consistent with it.", "In our tests on 16 gaps under 4 eV, HSE06 with the coupling was 0.2 eV narrower than measured on average, and it can be 1 eV narrower in an ionic crystal.", "Coordinates of k are in the reciprocal axes of the conventional cell."], "caution": "The crystal's structure or ground state is in some doubt; see the notes after the results.", "structure": {"cell": {"a": 5.544, "b": 3.204, "c": 7.343, "beta": 120.31}, "sites": [["W", "1a", 0, 0, 0], ["W", "1b", 0.4943, 0.5, 0.9994], ["Se", "1a", 0.8442, 0, 0.2696], ["S", "1a", 0.5032, 0, 0.758], ["S", "1b", -0.0016, 0.5, 0.7539], ["S", "1b", 0.3274, 0.5, 0.2443]], "relaxed_in": "r²SCAN+rVV10", "starting_structure": "a calculated one from the Open Quantum Materials Database"}, "values": {"band_gap_eV": 1.53, "gap_type": "indirect", "valence_top_at": "zone-boundary point k = (0, 0, 0.5)", "conduction_bottom_at": "near k = (0, 0.36, 0)", "least_direct_gap_eV": 2.14, "least_direct_gap_at": "near k = (0, 0.33, 0)", "band_gap_with_spin_orbit_eV": 1.39, "least_direct_gap_with_spin_orbit_eV": 1.78}, "ground_state": {"method": "r²SCAN+rVV10", "program": "dft", "energy_above_hull_meV_per_atom": 3, "band_gap_eV": 1.12, "band_gap_with_spin_orbit_eV": 0.99, "magnetic_order": "none"}, "notes_on_the_results": {"notes": ["The remaining notes are on the crystal's structure and ground state.", "The crystal's relaxation moved far from the starting structure."]}, "run_times": {"this_property": ["HSE06 single point with band energies, 2 runs (6 atoms, bands at 4 k-points): 11 s (45 k-points) and 33 s (144 k-points) on 16 vCPUs (AMD EPYC).", "HSE06+SOC single point with band energies (6 atoms, 45 k-points, bands at 4 k-points): 46 s on 16 vCPUs (AMD EPYC).", "Together these used 24 vCPU-minutes."]}}